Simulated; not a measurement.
{"formula": "Ho4FeGa12", "space_group": "Im-3m", "property": "electric field gradients and quadrupole couplings", "method": {"name": "r²SCAN", "program": "our DFT code", "known_error": "In our tests on 74 crystals, none a known magnet or with a U, 83 quadrupole couplings lay typically 10% from the measured ones, but small ones can be far off, and in four salts with nearly degenerate d orbitals Fe's Mössbauer splittings were mostly 1.6 to 3 times too large."}, "notes": ["The gradients are for atoms at rest. Vzz is the tensor's principal value of largest size. A coupling is the size of eQVzz/h, for the isotope's tabulated quadrupole moment Q (Stone, IAEA, INDC(NDS)-0833, 2021). A site's number counts its element's sites in the structure's order.", "The gradients are those of the magnetic state, whose order, uneven filling of the orbitals or slight distortion can give a site a gradient or an asymmetry that the structure's symmetry forbids. Where it makes a site's atoms differ, the largest is given. An NQR line leaves out the hyperfine field of that order, which would split it.", "In our tests on five metals of lanthanides with 4f in the core, each relaxed in both codes, our DFT code's and VASP's gradients at atoms other than the lanthanide and Pt differed by up to a quarter, and small ones and their asymmetries by more.", "Any hyperfine field from the 4f moments of Ho is left out.", "The remaining notes are on the crystal's structure and ground state.", "Ho is calculated as trivalent, with its 4f electrons held in the core, so their moment and levels are left out. Its PAW file is pslibrary's, regenerated with an added f projector that was set by agreement with VASP.", "r²SCAN puts the magnetic metals Cr, Fe and Co too low in energy beside many of their compounds, so one that has been made can seem unstable, most of all where that element is among its competing phases.", "r²SCAN can give a metal moments that are too large, or that the real one lacks, and can choose the wrong order."], "caution": "Some of these results are doubtful; see the notes after them.", "structure": {"cell": {"a": 8.501}, "sites": [["Ho", "8c", 0.25, 0.25, 0.25], ["Fe", "2a", 0, 0, 0], ["Ga", "12d", 0.25, 0, 0.5], ["Ga", "12e", 0.2893, 0, 0]], "relaxed_in": "r²SCAN", "starting_structure": "a measured one from the Crystallography Open Database"}, "values": {"sites": {"Ho": {"Vzz_1e21_V_per_m2": null}, "Fe": {"Vzz_1e21_V_per_m2": 0.0}, "Ga1": {"Vzz_1e21_V_per_m2": 6.54, "asymmetry": 0.0, "Vzz_axis": "along ⟨100⟩", "isotope": "69Ga", "quadrupole_coupling_size_MHz": 27.0, "highest_NQR_line_MHz": 13.5}, "Ga2": {"Vzz_1e21_V_per_m2": -0.57, "asymmetry": 0.0, "Vzz_axis": "along ⟨100⟩ (towards a neighbouring Fe)", "isotope": "69Ga", "quadrupole_coupling_size_MHz": 2.37, "highest_NQR_line_MHz": 1.18}}}, "ground_state": {"method": "r²SCAN", "program": "our DFT code", "energy_above_hull_meV_per_atom": 2, "magnetic_order_without_4f_moments": "ferromagnetic"}, "notes_on_the_results": {"notes": ["In 10²¹ V/m², Vzz comes out as +5.5 (asymmetry 0.00) at Ho. That isn't given as a value, since the 4f electrons are frozen as a round shell, which leaves out their own gradient.", "At Ga2, a coarser mesh of k-points changes the gradient by 19%.", "By Löwdin's projections, Ga1's p orbital along the axis of Vzz holds 0.58 electrons, and the two across it 0.74 each on average; Ga2's p orbital along the axis of Vzz holds 0.72 electrons, and the two across it 0.72 each on average. These counts move charge from anions to cations, so they compare only between sites with like neighbours, and to about 0.03 electron. In our tests an imbalance of under 0.2 electron followed the gradient poorly."]}, "run_times": {"this_property": ["Our DFT code, r²SCAN single point with electric field gradients, 2 runs (17 atoms, spin-polarised): 21 s (7×7×7 k-mesh) and 39 s (9×9×9 k-mesh) on 16 vCPUs (AMD EPYC).", "Our DFT code, r²SCAN single point (17 atoms, 256 k-points, spin-polarised): 32 s on 16 vCPUs (AMD EPYC).", "Together these used 25 vCPU-minutes."]}}